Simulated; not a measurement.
{"step": "MoO2Br2* + Zn* → MoO2Br* + ZnBr*", "face": "Mo(110)", "about": "Part of a network of reactions for the thermal atomic layer deposition of Mo on itself. The slab was cut from the crystal at rev-vdW-DF2's lattice (a = 3.149 Å), and is 6.7 Å thick, with its lowest 50% of atoms held. In rev-vdW-DF2's tests of this slab with Cl, CO and an adatom, a finer k-mesh than the energies' moved an energy of adsorption by up to 0.03 eV (1.5%), a wider cell (where the site was the same) by 0.02 eV (0.8%), and more held layers by 0.02 eV (0.9%), where the percentages are of those energies' mean size. ", "method": "Plane-wave PAW DFT in our DFT code. rev-vdW-DF2 made the structures and vibrations, from starts that learned potentials proposed, and r²SCAN+rVV10, optB88-vdW and RPBE are single points on those structures. optB88-vdW is close kin to rev-vdW-DF2, so their agreement shows little, and RPBE has no dispersion, so it binds large fragments too weakly. A star marks what is adsorbed. Each fragment is alone in its cell on a clean face, where a film that grows is crowded and rough. Energies are electronic, with no zero-point energy unless they say so. The slab is Mo64, with its lowest 32 atoms held, in a cell of 1.12 nm² by 22.5 Å, with a dipole correction. Its k-mesh is 2×2 shifted for structures and 3×3 for energies, which are extrapolated from a Gaussian smearing of 0.2 eV. Each energy had a search for lower electronic states. rev-vdW-DF2's also tested for a magnet, and the other methods have spin only where it found one. Wavenumbers are with the slab held still, so by the reduced mass the stretch of a bond to one of its atoms is too low, by up to about half where that atom is much the lighter. Reactants and products are each at their lowest found, and apart, from runs that aren't among those timed here. For a metal complex that any cycle doses, a whole silane, H2, O2, O3 and N2O, that is only among the forms in which it lands from the gas. Atoms count as bonded within 1.22 times the sum of their covalent radii plus 0.1 Å, and hollows of different stacking aren't told apart.", "search": "The learned potential PET-MAD began 36 scans and 80 guesses with the bonds half made, and refined the lowest, which it also tried at 24 other places. Another learned potential climbed from 32 copies of the lowest tops. DFT tried 1 of the lowest paths, and a lower one may exist. Moves between sites and conformers are taken to be faster than the step. One calculator jumped between all these structures, which is the likely cause of any warning on its trajectory's energy.", "known_errors": ["Against 15 barriers of small molecules on Ru, Rh, Ir and NiAl, derived from measurements (three are those of functionals that match molecular beams, one of them RPBE), the mean absolute error was 0.41 eV (46% of the mean size) in rev-vdW-DF2, 0.50 (55%) in r²SCAN+rVV10, 0.35 (39%) in optB88-vdW and 0.16 (18%) in RPBE. On average rev-vdW-DF2 put the 7 from the gas 0.56 eV (77%) too low, the 5 splittings on the surface 0.29 eV (31%) too low and the 3 recombinations 0.28 eV (22%) too high. In rev-vdW-DF2, 29 differences between them of over 0.2 eV (0.87 on average) were 58% off, and 86% had the right sign. So rev-vdW-DF2 missed our pass mark (0.2 eV and 25%, with differences under 50% off and 85% right in sign). RPBE met it. Trends between faces are barely tested. No measured case had a halogen, a precursor or a large ligand, or was on Mo or a silicide.", "In all 26 whole reactions that were checked against tabulated enthalpies (of metal halides, carbonyls and RuO₄), all four methods put the way from the gaseous precursor to the film too far uphill, by a mean 1.6 to 1.9 eV a molecule (47% to 57% of the mean size). Their spread doesn't show this error, and how it's shared among the steps is unknown.", "A random 162 steps were searched again on PET-MAD alone, about three times as hard and from another seed. In rev-vdW-DF2 its top was over 0.1 eV lower (about 14% of a typical barrier) in 24, and that much higher in 11. Only 10 of the lower ones were converged saddles that lead to the products, and those were at most 0.5 eV lower.", "As a test of the program alone, VASP made r²SCAN+rVV10 single points on the same structures for 1099 steps of smaller fragments without spin. Its barriers differed from our DFT code's by a mean 0.004 eV (0.6% of their mean size), and by at most 0.03."], "outcome": "On the lowest proposed path DFT couldn't converge this step's saddle, so the barrier is only an estimate, which may be too high or too low. The top is no stationary point: DFT relaxed it with its reacting coordinates held where PET-MAD's path was highest, and with springs on any other bond within the adsorbate that was about to part. Its distances from the slab were held too, as a first relaxation slid away from that point or was otherwise unsound. ", "reaction_energy_eV": {"rev-vdW-DF2": 0.43, "r²SCAN+rVV10": 0.4, "optB88-vdW": 0.35, "RPBE": 0.21, "range": "0.22 eV, 63% of their mean size (0.08 eV without RPBE)", "signs": "agree"}, "in_rev-vdW-DF2": {"apart": {"MoO2Br2*": "Mo to 4 Mo; Br to 3 Mo; Br to 2 Mo; O to 2 Mo; O to 3 Mo", "Zn*": "Zn to 4 Mo", "MoO2Br*": "Mo to 4 Mo; Br to 1 Mo; O to 3 Mo (×2)", "ZnBr*": "Zn to 3 Mo; Br to 1 Mo"}, "at_the_top": {"bonds_to_the_slab_Å": {"Mo1–Mo(s)": [2.55, 2.65, 2.9], "Br2–Mo(s)": [2.6], "Br3–Mo(s)": [2.68, 2.78], "O4–Mo(s)": [2.05, 2.1], "O5–Mo(s)": [2.06], "Zn6–Mo(s)": [2.64, 2.65, 2.77, 3.15]}, "own_bonds_Å": {"Mo1–Br3": 2.61, "Mo1–O4": 1.98, "Mo1–O5": 1.81}, "bader_charge_e": -1.86, "bader_charges_e": {"Mo1": 1.15, "Br2": -0.53, "Br3": -0.53, "O4": -1.07, "O5": -0.94, "Zn6": 0.05}, "work_function_eV": {"clean": 4.84, "with_it": 4.54}, "d_band_centre_of_the_bonded_atoms_when_clean_eV": -0.21, "largest_move_of_a_slab_atom_Å": 0.17, "wavenumbers_cm-1": "47i 25 41 53 65 76 94 119 141 148 154 174 228 272 358 429 475 702"}}, "run_times": ["a search for a fragment's poses with the learned potential PET-MAD (69 atoms): 492 s on 16 vCPUs (AMD EPYC).", "a search for a step's saddles with the learned potential PET-MAD (70 atoms): 1,394 s on 16 vCPUs (AMD EPYC).", "rev-vdW-DF2 search for a saddle and its ends in our DFT code, with the learned potential PET-MAD choosing the steps, 2 runs (70 atoms): 451 to 1,529 s each on 16 vCPUs (AMD EPYC).", "rev-vdW-DF2 relaxation of a slab in our DFT code (64 atoms): 29 s on 16 vCPUs (AMD EPYC).", "rev-vdW-DF2 single point on a slab in our DFT code, with a search for lower electronic states, 3 runs (64 to 70 atoms): 19 to 396 s each on 16 vCPUs (AMD EPYC).", "r²SCAN+rVV10 single point on a slab in our DFT code, with a search for lower electronic states, 2 runs (64 to 70 atoms): 123 to 515 s each on 16 vCPUs (AMD EPYC, Intel Xeon).", "optB88-vdW single point on a slab in our DFT code, with a search for lower electronic states, 2 runs (64 to 70 atoms): 37 to 96 s each on 16 vCPUs (AMD EPYC, Intel Xeon).", "RPBE single point on a slab in our DFT code, with a search for lower electronic states, 2 runs (64 to 70 atoms): 32 to 61 s each on 16 vCPUs (AMD EPYC).", "searches for saddles and their ends with a learned potential, and not DFT (70 atoms): 23 s on one shared H100.", "rev-vdW-DF2 relaxation of a held top in our DFT code, with the learned potential PET-MAD choosing the steps (70 atoms): 69 s on 16 vCPUs (AMD EPYC).", "rev-vdW-DF2 force constants of an adsorbate by finite differences in our DFT code (70 atoms): 832 s on 16 vCPUs (Intel Xeon)."]}